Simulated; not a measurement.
{"formula": "Cd4Be3Si3O12Te", "space_group": "P-43n", "property": "spin–orbit splittings at the band edges", "method": {"name": "r²SCAN with spin–orbit coupling", "program": "dft", "known_error": "In our tests on 11 semiconductors with no atom heavier than tellurium, r²SCAN's split-off energies were typically 5% under the measured ones (in Carrier and Wei, arXiv:cond-mat/0403409), while its gaps are usually too narrow, and its spin splittings have had only one test against measurement (Sakano et al., arXiv:1205.3005)."}, "notes": ["The bands, and so the gap, were made self-consistent with spin–orbit coupling, with no atom moved.", "The remaining notes are on the crystal's structure and ground state.", "The gap in r²SCAN is typically 20 to 30% too narrow, by our tests.", "With spin–orbit coupling a gap in r²SCAN is usually too narrow, so it needn't be nearer the real one than the gap without."], "caution": "The crystal's structure or ground state is in some doubt; see the notes after the results.", "values": {"r²SCAN_gap_without_the_coupling_eV": 3.47, "r²SCAN_gap_with_the_coupling_eV": 3.36, "valence_top_at": "R", "conduction_bottom_at": "Γ", "valence_spin_splitting_meV": 0, "conduction_spin_splitting_meV": 0, "conduction_spin_splitting_coefficient_α_eV_Å": "under 0.05"}, "structure": {"cell": {"a": 8.591}, "sites": [["Cd", "8e", 0.1857, 0.1857, 0.1857], ["Be", "6c", 0.25, 0.5, 0], ["Si", "6d", 0.25, 0, 0.5], ["O", "24i", 0.0626, 0.3538, 0.6464], ["Te", "2a", 0, 0, 0]], "relaxed_in": "r²SCAN", "starting_structure": "a calculated one from the Materials Project"}, "ground_state": {"method": "r²SCAN", "program": "dft", "energy_above_hull_meV_per_atom": 0, "magnetic_order": "none"}, "notes_on_the_results": {"notes": ["Without the coupling, neither edge is a threefold level that lies clear of the other bands, so no split-off energy is given.", "Spins at the valence edge: the band's two branches lie within 1 meV of each other. At R the level is fourfold, or nearly, so no one linear coefficient describes it.", "Spins at the conduction edge: the band's two branches lie within 1 meV of each other. Near Γ they have no splitting that is linear in k, or one with a coefficient under 0.05 eV Å.", "The remaining notes are on the crystal's structure and ground state.", "The ground state's band edges weren't searched for again with spin–orbit coupling, so its gap with that may be too wide."]}, "run_times": {"this_property": ["r²SCAN+SOC single point with band energies (46 atoms, 3×3×3 k-mesh, with a search for the band edges over many further k-points): 2.6 min on 16 vCPUs (AMD EPYC)."]}}